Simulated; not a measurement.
{"material": "amorphous As₂₂Ge₁₄Se₆₄", "nominal_atomic_percent": {"As": 22.0, "Ge": 14.0, "Se": 64.0}, "how_its_cells_were_made": "A learned potential (a NEP) cooled 6 melts of about 100 atoms (starting temperature 1200 K) at 0.7 K/ps, under 0.3 GPa, and another, PET-MAD, annealed them. VASP, in r²SCAN+rVV10 without spin, then relaxed each glass's atoms and volume at 0 K. The melts were cooled under a load, which was chosen to bring six trial glasses near their measured densities. So fast a quench leaves more disorder than a real glass has, and the composition may really crystallise or unmix.", "cell": "Number 4 of 6. One cell's values scatter about the glass's.", "atoms_in_the_cell": {"As": 22, "Ge": 14, "Se": 64}, "structure": {"method": "A learned potential's quench, last relaxed in r²SCAN+rVV10 by our DFT code.", "cubic_cell_side_angstrom": 14.356, "positions_angstrom": {"As": [[5.01, 5.26, 3.1], [1.21, 11.58, 5.67], [5.64, 14.22, 6.46], [5.72, 2.62, 4.9], [1.97, 0.49, 4.21], [0.99, 3.75, 8.63], [2.68, 10.13, 11.46], [8.88, 2.43, 1.1], [12.64, 6.94, 2.75], [10.48, 2.36, 6.16], [8.68, 9.68, 3.2], [4.5, 2.46, 9.0], [5.71, 8.4, 9.98], [9.25, 6.33, 9.07], [13.13, 2.22, 4.26], [4.65, 8.93, 2.54], [10.23, 5.08, 6.06], [9.56, 6.92, 13.15], [10.52, 2.48, 13.55], [2.7, 12.82, 13.93], [7.71, 7.58, 6.06], [6.4, 5.92, 12.16]], "Ge": [[5.79, 12.27, 3.29], [2.06, 9.85, 0.45], [6.45, 0.35, 0.54], [12.63, 4.38, 0.78], [2.75, 9.74, 7.81], [10.7, 10.98, 4.01], [12.02, 11.43, 6.82], [12.0, 10.29, 0.64], [4.67, 1.11, 11.95], [10.51, 10.17, 12.31], [11.06, 0.88, 10.54], [13.01, 3.82, 11.15], [9.37, 12.12, 9.38], [2.36, 3.42, 5.61]], "Se": [[4.48, 4.3, 6.14], [7.6, 9.91, 5.3], [4.1, 10.79, 4.01], [11.05, 3.19, 9.96], [7.39, 11.26, 1.85], [1.25, 9.5, 9.6], [12.05, 9.54, 5.4], [12.73, 2.06, 6.68], [6.65, 2.66, 0.14], [1.75, 12.45, 11.78], [7.13, 4.27, 3.86], [8.82, 11.68, 11.65], [9.73, 9.72, 0.18], [5.98, 13.13, 8.66], [14.1, 12.33, 7.43], [10.5, 12.77, 5.6], [13.28, 8.28, 0.82], [12.39, 2.05, 0.79], [2.34, 8.3, 2.21], [5.9, 13.62, 12.8], [1.94, 1.26, 6.55], [1.2, 8.85, 12.86], [14.22, 5.44, 9.88], [10.16, 0.32, 12.67], [0.98, 11.87, 1.07], [7.38, 7.98, 12.91], [8.94, 8.43, 7.96], [11.61, 5.96, 7.67], [14.02, 0.05, 3.74], [10.79, 1.75, 3.89], [12.74, 5.37, 12.96], [3.31, 1.93, 13.75], [3.09, 4.18, 12.93], [4.9, 7.33, 4.35], [4.16, 7.55, 11.51], [8.63, 0.02, 1.4], [4.65, 8.36, 7.73], [7.43, 11.37, 8.2], [8.24, 4.84, 7.41], [6.58, 6.12, 9.7], [5.46, 6.18, 0.91], [7.17, 13.13, 5.02], [10.87, 5.48, 1.95], [0.85, 4.99, 6.5], [3.36, 0.55, 10.05], [9.63, 0.07, 8.82], [9.46, 6.88, 4.52], [8.7, 4.85, 12.31], [4.14, 10.85, 14.18], [13.34, 0.28, 10.18], [12.08, 11.95, 2.31], [11.38, 10.94, 9.07], [6.05, 2.7, 10.87], [7.1, 1.8, 6.69], [3.11, 4.39, 9.56], [3.06, 12.05, 7.18], [12.59, 11.18, 12.88], [10.72, 8.07, 11.22], [14.35, 5.32, 2.15], [2.25, 2.74, 3.33], [1.36, 9.18, 5.98], [14.18, 1.82, 11.74], [3.19, 5.64, 0.37], [4.76, 14.09, 2.11]]}}, "density": {"method": "The volume that VASP's r²SCAN+rVV10 gave after the learned potential's quench.", "known_error": "It was about 4% under the measured density in 32 chalcogenide glasses and films.", "g_per_cm3": 4.33}, "thermal_conductivity": {"method": "Calculated by the harmonic theory of Allen and Feldman, in r²SCAN+rVV10 without spin, by our plane-wave PAW DFT code. That relaxed the cell's atoms again at its volume, to 0.003 eV/Å, and found its force constants by perturbation theory, at 300 eV and Γ. They were interpolated to 4×4×4 wavevectors, with the long-ranged forces of the Born charges. A mode's diffusivity sums its couplings to the others by the heat flux, and we gave that sum's delta function a Gaussian's standard deviation of 0.39 meV, which is four spacings of the lower half of the modes. The modes have Bose–Einstein statistics, and the structure is frozen at every temperature. Anharmonicity, the long free paths of sound waves, any electrons' heat and a film's interfaces are left out.", "known_error": "It usually reads low, and it failed its check on changes. For about 35 chalcogenide glasses and films at room temperature, it gave a median of about 0.75 of the measured value, and 0.6 to 1.15 for eight in ten. Most bulk selenides read about 0.7, as did Ge₂Sb₂Te₅, the best-measured film, while one laboratory's films and two Te-rich glasses mostly read high. It followed the changes among bulk Ge–Ga–Se glasses, but among like tellurides it did worse than assuming none. Other temperatures are unchecked, and many such glasses soften or crystallise below 600 K.", "at_300_k_w_per_m_k": 0.145, "along_x_y_and_z_at_300_k_w_per_m_k": [0.133, 0.139, 0.164], "by_temperature_w_per_m_k": {"100 K": 0.129, "150 K": 0.138, "200 K": 0.142, "250 K": 0.144, "300 K": 0.145, "400 K": 0.147, "500 K": 0.147, "600 K": 0.148}}, "dielectric_response": {"method": "Perturbation theory in r²SCAN+rVV10 by our DFT code, on one shifted k-point, with the ions' part from the harmonic modes at Γ. One soft mode can dominate that part in a cell.", "known_error": "These weren't checked against measurements, and defect levels in a quenched cell's gap can inflate them. In 99 chalcogenide cells the electronic constant was a median 6% above that of a method in VASP, and the static one 9%.", "electronic_dielectric_constant": 7.53, "static_dielectric_constant": 12.3, "mean_born_charges_e": {"As": 1.78, "Ge": 2.49, "Se": -1.16}}, "run_times": ["r²SCAN+rVV10 relaxation, perturbation theory with a field and Allen–Feldman sums in our DFT code (100 atoms): 1,090 s on 16 vCPUs (AMD EPYC)."]}